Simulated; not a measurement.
{"formula": "Mg16PdAl12", "space_group": "Cm", "property": "Bader charges", "method": {"name": "r²SCAN, with Bader's analysis of the density", "program": "our DFT code", "known_error": "In our tests on over 100 crystals, our DFT code's and VASP's mean charges of an element differed by 0.01 e in the median, and by about 0.3 e at most, in perchlorates, where our DFT code's match a calculation with all the electrons."}, "notes": ["Sites are numbered by element in the order of the structure's list, and are given only where an element's atoms differ by 0.05 e or more.", "A Bader charge is not an oxidation state: in a salt it's usually smaller, and in an alloy it also counts how the atoms share the space.", "Our own script averages the atoms' charges, and gives any maximum of the density on a bond between two like atoms of a non-metal or metalloid to those atoms.", "Electrons between the atoms, as in an electride, count as an atom's unless the density has a maximum there."], "caution": "The crystal's structure or ground state is in some doubt; see the notes after the results.", "structure": {"cell": {"a": 10.397, "b": 14.58, "c": 9.004, "beta": 124.78}, "sites": [["Mg", "2a", 0, 0, 0], ["Mg", "2a", 0.0118, 0, 0.3558], ["Mg", "2a", 0.3167, 0, 0.0559], ["Mg", "2a", 0.3848, 0, 0.6876], ["Mg", "4b", 0.0219, 0.3093, 0.6624], ["Mg", "4b", 0.0507, 0.3707, 0.3634], ["Mg", "4b", 0.2056, 0.2009, 0.0307], ["Mg", "4b", 0.3316, 0.3251, 0.3543], ["Mg", "4b", 0.35, 0.3413, 0.7502], ["Mg", "4b", 0.4506, 0.1548, 0.9517], ["Pd", "2a", 0.6802, 0, 0.7037], ["Al", "2a", 0.6462, 0, 0.1776], ["Al", "2a", 0.8225, 0, 0.5417], ["Al", "4b", 0.001, 0.1875, 0.1646], ["Al", "4b", 0.1013, 0.0934, 0.7129], ["Al", "4b", 0.189, 0.1852, 0.5315], ["Al", "4b", 0.2329, 0.4079, 0.9834], ["Al", "4b", 0.271, 0.0912, 0.3367]], "relaxed_in": "r²SCAN", "starting_structure": "a calculated one from the Materials Project"}, "values": {"mean_charges_e": {"Mg": 1.41, "Pd": -2.97, "Al": -1.63}, "charges_of_unlike_sites_e": {"Mg1": 1.46, "Mg2": 1.51, "Mg3": 1.35, "Mg4": 1.43, "Mg5": 1.38, "Mg6": 1.43, "Mg7": 1.39, "Mg8": 1.41, "Mg9": 1.43, "Mg10": 1.33, "Al1": -2.12, "Al2": -0.63, "Al3": -1.88, "Al4": -1.9, "Al5": -1.84, "Al6": -1.05, "Al7": -1.73}, "mean_basin_volumes_Å3": {"Mg": 7.9, "Pd": 37.4, "Al": 33.0}}, "ground_state": {"method": "r²SCAN", "program": "our DFT code", "energy_above_hull_meV_per_atom": 21, "magnetic_order": "none"}, "notes_on_the_results": {"notes": ["The remaining notes are on the crystal's structure and ground state.", "Learned potentials relaxed some other structures of this formula and put them higher, and DFT didn't calculate them, so one may still be lower."]}, "run_times": {"this_property": ["Our DFT code, r²SCAN single point with Bader charges (29 atoms, 180 k-points): 93 s on 16 vCPUs (Intel Xeon)."]}}